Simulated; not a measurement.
{"formula": "TiRh3Zn2", "space_group": "Cmmm", "property": "Bader charges", "method": {"name": "r²SCAN, with Bader's analysis of the density", "program": "our DFT code", "known_error": "In our tests on over 100 crystals, our DFT code's and VASP's mean charges of an element differed by 0.01 e in the median, and by about 0.3 e at most, in perchlorates, where our DFT code's match a calculation with all the electrons."}, "notes": ["Sites are numbered by element in the order of the structure's list, and are given only where an element's atoms differ by 0.05 e or more.", "A Bader charge is not an oxidation state: in a salt it's usually smaller, and in an alloy it also counts how the atoms share the space.", "Our own script averages the atoms' charges, and gives any maximum of the density on a bond between two like atoms of a non-metal or metalloid to those atoms.", "Electrons between the atoms, as in an electride, count as an atom's unless the density has a maximum there."], "structure": {"cell": {"a": 4.269, "b": 12.802, "c": 5.994}, "sites": [["Ti", "4i", 0, 0.1609, 0], ["Rh", "4k", 0, 0, 0.254], ["Rh", "8n", 0, 0.3316, 0.2483], ["Zn", "2b", 0.5, 0, 0], ["Zn", "2c", 0.5, 0, 0.5], ["Zn", "4j", 0, 0.1678, 0.5]], "relaxed_in": "r²SCAN", "starting_structure": "a calculated one from the Alexandria database"}, "values": {"mean_charges_e": {"Ti": 1.56, "Rh": -0.77, "Zn": 0.38}, "charges_of_unlike_sites_e": {"Rh1": -0.72, "Rh2": -0.8, "Zn1": 0.35, "Zn2": 0.42, "Zn3": 0.38}, "mean_basin_volumes_Å3": {"Ti": 8.8, "Rh": 17.1, "Zn": 10.9}}, "ground_state": {"method": "r²SCAN", "program": "our DFT code", "energy_above_hull_meV_per_atom": 0, "magnetic_order": "none"}, "run_times": {"this_property": ["Our DFT code, r²SCAN single point with Bader charges (12 atoms, 540 k-points): 29 s on 4 vCPUs (AMD EPYC)."]}}